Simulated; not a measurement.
{"formula": "NiRh2Se2", "space_group": "Ibam", "property": "orbital make-up of the electronic states", "method": {"name": "r²SCAN, with Löwdin's projections of the states", "program": "our DFT code", "known_error": "In our tests on 61 crystals, our DFT code and VASP agreed within 0.05 eV on a centre and 1 point on a share nine times in ten, but another choice of orbitals often changes a share by 10 to 60% of itself, and typically moves a centre by 0.1 eV, or by 0.3 for an early metal's d and 0.7 for a metal's p."}, "notes": ["Our DFT code projects the states on free atoms' orbitals, made orthogonal by Löwdin's method, and our own script averages over energy, so counts and shares are approximate.", "A shell's centre is the mean energy of the middle 80% of its filled states, over all its element's atoms, and its marks are the means around their 10% and 90% points. Its count includes its share of the bonds, so a formally empty shell has one too.", "Energies are from the Fermi level, and states are counted down to −12 eV, or −17 for Se 4p. A shell may have gaps between its marks, so its centre is a mean and needn't be a level. Weight in a distant band can pull a mark far out, and the centre too.", "Densities of states are of both spins, and are converged to about 5%, except beside narrow peaks and in dips. Those at the Fermi level are averaged over about 0.1 eV, so beside a steep edge they take in its tail.", "The rest of the states lies in shells that aren't named, such as most elements' outer s, or in no orbital, as between the atoms. Most metals' empty p shells aren't projected on, so their neighbours' counts and shares take in part of that weight.", "These states are calculated without spin–orbit coupling, which would split Se 4p."], "structure": {"cell": {"a": 6.013, "b": 10.298, "c": 4.861}, "sites": [["Ni", "4a", 0, 0, 0.25], ["Rh", "8j", 0.1249, 0.385, 0], ["Se", "8j", 0.2305, 0.1454, 0]], "relaxed_in": "r²SCAN", "starting_structure": "a calculated one from the Alexandria database"}, "values": {"filled_shells": {"Ni 3d": {"electrons_per_atom": 8.9, "centre_eV": -2.09, "lower_mark_eV": -4.3, "upper_mark_eV": -0.8}, "Rh 4d": {"electrons_per_atom": 8.3, "centre_eV": -2.47, "lower_mark_eV": -5.6, "upper_mark_eV": -0.8}, "Se 4p": {"electrons_per_atom": 4.2, "centre_eV": -5.47, "lower_mark_eV": -7.3, "upper_mark_eV": -1.8}}, "states_at_the_fermi_level_per_eV_per_atom": 0.39, "mean_states_per_eV_per_atom_in_ranges_from_the_fermi_level": {"−1.5 to 0 eV": 1.21, "−0.3 to 0 eV": 0.46, "0 to 0.3 eV": 0.47, "0 to 1.5 eV": 0.51}, "shares_at_the_fermi_level_percent": {"Rh 4d": 54, "Ni 3d": 20, "Se 4p": 19, "the rest": 8}, "states_at_the_fermi_level_per_eV_per_atom_of_its_element": {"Ni 3d": 0.38, "Rh 4d": 0.52, "Se 4p": 0.18}}, "ground_state": {"method": "r²SCAN", "program": "our DFT code", "energy_above_hull_meV_per_atom": 72, "magnetic_order": "none"}, "notes_on_the_results": {"notes": ["Within 1.5 eV of the Fermi level the density of states, per eV and atom and averaged over about 0.1 eV, is highest (2.52) at −1.25 eV. It stays above half of that from −2.28 to −1.07 eV, which reaches beyond those 1.5 eV. Within 1.5 eV of the Fermi level it is lowest (0.34) at +0.65 eV."]}, "run_times": {"this_property": ["Our DFT code, r²SCAN single point with density of states (10 atoms, 8×8×8 k-mesh, 15×15×15 k-mesh for the density of states): 38 s on 16 vCPUs (AMD EPYC)."]}}